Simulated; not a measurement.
{"step": "TiCpCl3* + SiH3* → TiCpCl2* + SiH3Cl*", "abbreviations": {"Cp": "cyclopentadienyl, C5H5"}, "face": "C54-TiSi₂(131)", "about": "Part of a network of reactions for the thermal atomic layer deposition of TiSi2 on itself. The slab was cut from the crystal at rev-vdW-DF2's lattice (a = 4.805, b = 8.267, c = 8.541 Å), and is 7.5 Å thick, with its lowest 50% of atoms held and Si and Ti outermost. In rev-vdW-DF2 its surface energy is 10% above that of the lowest face that was tried, (111), at chemical potentials midway between those of the film's equilibria with its two neighbouring solids. In rev-vdW-DF2's tests of this slab with Cl, CO and an adatom, a finer k-mesh than the energies' moved an energy of adsorption by up to 0.01 eV (0.8%), a wider cell (where the site was the same) by 0.008 eV (0.5%), and more held layers by 0.01 eV (0.7%), where the percentages are of those energies' mean size. By rev-vdW-DF2's static energies this ending would take up more Si even at the film's Si-poor limit, so a lone fragment here binds to a face that would probably be partly covered. The film is taken to be this form of the crystal, though it may grow in another, or be amorphous.", "method": "Plane-wave PAW DFT in our DFT code. rev-vdW-DF2 made the structures and vibrations, from starts that learned potentials proposed, and r²SCAN+rVV10, optB88-vdW and RPBE are single points on those structures. optB88-vdW is close kin to rev-vdW-DF2, so their agreement shows little, and RPBE has no dispersion, so it binds large fragments too weakly. A star marks what is adsorbed. Each fragment is alone in its cell on a clean face, where a film that grows is crowded and rough. Energies are electronic, with no zero-point energy unless they say so. The slab is Ti40Si80, with its lowest 60 atoms held, in a cell of 1.84 nm² by 27.5 Å, with a dipole correction. Its k-mesh is 2×2 shifted for structures and 3×3 for energies, which are extrapolated from a Gaussian smearing of 0.2 eV. Each energy had a search for lower electronic states. rev-vdW-DF2's also tested for a magnet, and the other methods have spin only where it found one. Wavenumbers are with the slab held still, so by the reduced mass the stretch of a bond to one of its atoms is too low, by up to about half where that atom is much the lighter. Reactants and products are each at their lowest found, and apart, from runs that aren't among those timed here. For a metal complex that any cycle doses, a whole silane, H2, O2, O3 and N2O, that is only among the forms in which it lands from the gas. Atoms count as bonded within 1.22 times the sum of their covalent radii plus 0.1 Å, and hollows of different stacking aren't told apart.", "search": "The learned potential PET-MAD began 18 scans and 40 guesses with the bonds half made, and refined the lowest, which it also tried at 24 other places. Another learned potential climbed from 32 copies of the lowest tops. DFT tried 2 of the lowest paths, and a lower one may exist. Moves between sites and conformers are taken to be faster than the step. One calculator jumped between all these structures, which is the likely cause of any warning on its trajectory's energy.", "known_errors": ["Against 15 barriers of small molecules on Ru, Rh, Ir and NiAl, derived from measurements (three are those of functionals that match molecular beams, one of them RPBE), the mean absolute error was 0.41 eV (46% of the mean size) in rev-vdW-DF2, 0.50 (55%) in r²SCAN+rVV10, 0.35 (39%) in optB88-vdW and 0.16 (18%) in RPBE. On average rev-vdW-DF2 put the 7 from the gas 0.56 eV (77%) too low, the 5 splittings on the surface 0.29 eV (31%) too low and the 3 recombinations 0.28 eV (22%) too high. In rev-vdW-DF2, 29 differences between them of over 0.2 eV (0.87 on average) were 58% off, and 86% had the right sign. So rev-vdW-DF2 missed our pass mark (0.2 eV and 25%, with differences under 50% off and 85% right in sign). RPBE met it. Trends between faces are barely tested. No measured case had a halogen, a precursor or a large ligand, or was on Mo or a silicide.", "In all 26 whole reactions that were checked against tabulated enthalpies (of metal halides, carbonyls and RuO₄), all four methods put the way from the gaseous precursor to the film too far uphill, by a mean 1.6 to 1.9 eV a molecule (47% to 57% of the mean size). Their spread doesn't show this error, and how it's shared among the steps is unknown.", "A random 162 steps were searched again on PET-MAD alone, about three times as hard and from another seed. In rev-vdW-DF2 its top was over 0.1 eV lower (about 14% of a typical barrier) in 24, and that much higher in 11. Only 10 of the lower ones were converged saddles that lead to the products, and those were at most 0.5 eV lower.", "As a test of the program alone, VASP made r²SCAN+rVV10 single points on the same structures for 1099 steps of smaller fragments without spin. Its barriers differed from our DFT code's by a mean 0.004 eV (0.6% of their mean size), and by at most 0.03."], "outcome": "The top is a saddle that was converged on DFT's forces, with a negative curvature along its mode. DFT relaxations from its two sides gave the structures before and after it. Those could stop at 0.05 eV/Å, so either may be a shelf and no true minimum.", "top_above_the_reactants_eV": {"rev-vdW-DF2": 1.94, "r²SCAN+rVV10": 2.05, "optB88-vdW": 1.86, "RPBE": 1.8, "range": "0.25 eV, 13% of their mean size (0.19 eV without RPBE)"}, "reaction_energy_eV": {"rev-vdW-DF2": -0.37, "r²SCAN+rVV10": -0.32, "optB88-vdW": -0.41, "RPBE": -0.57, "range": "0.25 eV, 60% of their mean size (0.09 eV without RPBE)", "signs": "agree"}, "rates": {"about": "By transition-state theory, at kT/h over the highest in free energy of the top and the two sides, with no tunnelling, diffusion or count of equivalent paths. Where two fragments meet, a constant is per site, and is to be multiplied by both coverages. The adsorbate's atoms vibrate harmonically on a rigid slab, with imaginary modes and those under 50 cm⁻¹ raised to that, which understates the entropy of what is loosely bound.", "°C": [200, 300, 400], "forward": {"rev-vdW-DF2_zero_point_change_to_the_top_eV": 0.04, "rev-vdW-DF2_prefactor_over_the_top_at_300_°C_per_s": "2.8e+12", "log10_rate_constant_per_s": {"rev-vdW-DF2": [-8.7, -5.0, -2.4], "r²SCAN+rVV10": [-9.9, -6.0, -3.2], "optB88-vdW": [-7.8, -4.3, -1.8], "RPBE": [-7.1, -3.7, -1.3], "range": [2.8, 2.3, 1.9], "range_without_RPBE": [2.1, 1.7, 1.4]}}, "backward": {"rev-vdW-DF2_zero_point_change_to_the_top_eV": 0.01, "rev-vdW-DF2_prefactor_over_the_top_at_300_°C_per_s": "1.2e+12", "log10_rate_constant_per_s": {"rev-vdW-DF2": [-12.6, -8.3, -5.3], "r²SCAN+rVV10": [-13.3, -8.9, -5.8], "optB88-vdW": [-12.1, -7.9, -5.0], "RPBE": [-13.1, -8.7, -5.6], "range": [1.2, 1.0, 0.8], "range_without_RPBE": [1.2, 1.0, 0.8]}}}, "in_rev-vdW-DF2": {"apart": {"TiCpCl3*": "Ti to 2 Si and 2 Ti; Cl to 1 Ti (×3)", "SiH3*": "Si to 3 Si and 2 Ti; H to 1 Ti (×2)", "TiCpCl2*": "Ti to 3 Si and 2 Ti; Cl to 1 Ti (×2)", "SiH3Cl*": "Si to 2 Ti; H to 1 Ti; Cl to 1 Ti"}, "along_the_path": {"before": {"eV_against_the_top_on_the_structures_mesh": -0.32, "parting_Ti1–Cl13_Å": 2.31, "forming_Cl13–Si15_Å": 3.43, "bonded": "Ti to 1 Si; Cl to 1 Ti (×2); Si to 1 Si and 1 Ti; H to 1 Ti"}, "top": {"eV_against_the_top_on_the_structures_mesh": 0.0, "parting_Ti1–Cl13_Å": 3.31, "forming_Cl13–Si15_Å": 2.2, "bonded": "Ti to 2 Si and 1 Ti; Cl to 1 Ti; Cl to 2 Ti; Si to 1 Si and 1 Ti; H to 1 Ti"}, "after": {"eV_against_the_top_on_the_structures_mesh": -0.33, "parting_Ti1–Cl13_Å": 5.93, "forming_Cl13–Si15_Å": 2.08, "bonded": "Ti to 1 Si and 1 Ti; Cl to 1 Ti; Cl to 2 Ti; H to 1 Ti"}}, "at_the_top": {"bonds_to_the_slab_Å": {"Ti1–Si(s)": [2.47, 3.15], "Ti1–Ti(s)": [3.23], "Cl12–Ti(s)": [2.36], "Cl14–Ti(s)": [2.53, 2.63], "Si15–Si(s)": [2.51], "Si15–Ti(s)": [3.08], "H17–Ti(s)": [1.91]}, "own_bonds_Å": {"Ti1–C2": 2.36, "Ti1–C4": 2.38, "C2–C4": 1.42, "Ti1–C6": 2.38, "C4–C6": 1.42, "Ti1–C8": 2.35, "C6–C8": 1.42, "Ti1–C10": 2.35, "C2–C10": 1.42, "C8–C10": 1.42, "Ti1–Cl12": 2.41, "Ti1–Cl14": 2.42, "Cl13–Si15": 2.2, "Si15–H16": 1.49, "Si15–H17": 1.64, "Si15–H18": 1.5}, "bader_charge_e": -0.5, "bader_charges_e": {"Ti1": 1.5, "C2": -0.13, "C4": -0.13, "C6": -0.14, "C8": -0.14, "C10": -0.12, "Cl12": -0.65, "Cl13": -0.74, "Cl14": -0.68, "Si15": 2.28}, "work_function_eV": {"clean": 4.37, "with_it": 4.42}, "d_band_centre_of_the_bonded_atoms_when_clean_eV": 1.04, "largest_move_of_a_slab_atom_Å": 0.24, "wavenumbers_cm-1": "45i 54 63 69 76 96 100 110 140 148 174 178 190 226 243 255 269 317 340 350 368 421 589 592 642 660 802 815 816 828 829 842 865 897 899 1004 1012 1050 1059 1078 1127 1248 1362 1365 1422 1429 1486 2032 2158 3120 3132 3138 3147 3158", "structure_Å": "Ti1 0.00 0.00 2.16; C2 1.08 0.35 4.23; H3 0.91 1.30 4.74; C4 2.10 0.09 3.28; H5 2.86 0.79 2.94; C6 1.93 -1.24 2.81; H7 2.58 -1.75 2.10; C8 0.80 -1.79 3.46; H9 0.39 -2.78 3.29; C10 0.28 -0.81 4.34; H11 -0.61 -0.91 4.96; Cl12 -2.10 -1.15 2.36; Cl13 -1.86 2.03 3.98; Cl14 0.52 2.34 1.82; Si15 -3.20 2.57 2.32; H16 -4.07 3.65 2.86; H17 -2.01 3.58 1.81; H18 -3.88 1.24 2.43; Si(s) -1.16 0.88 -0.63; Ti(s) -1.94 -1.45 0.02; Si(s) 0.72 -0.71 -0.10; Ti(s) 1.42 1.74 -0.47; Ti(s) -1.21 3.33 0.10; Si(s) -3.89 2.58 -0.09"}}, "notes": ["Whatever has over nine atoms other than H is in a wider cell than the rest. Each energy is taken against its own cell's clean slab."], "run_times": ["a search for a fragment's poses with the learned potential PET-MAD (134 atoms): 2,296 s on 16 vCPUs (Intel Xeon).", "a search for a step's saddles with the learned potential PET-MAD (138 atoms): 4,048 s on 16 vCPUs (AMD EPYC).", "rev-vdW-DF2 search for a saddle and its ends in our DFT code, with the learned potential PET-MAD choosing the steps (138 atoms): 1,568 s on 16 vCPUs (AMD EPYC).", "rev-vdW-DF2 relaxation of a slab in our DFT code (120 atoms): 102 s on 16 vCPUs (AMD EPYC).", "rev-vdW-DF2 single point on a slab in our DFT code, with a search for lower electronic states, 3 runs (120 to 138 atoms): 76 to 829 s each on 16 vCPUs (AMD EPYC, Intel Xeon).", "r²SCAN+rVV10 single point on a slab in our DFT code, with a search for lower electronic states, 2 runs (120 to 138 atoms): 217 to 391 s each on 16 vCPUs (AMD EPYC).", "optB88-vdW single point on a slab in our DFT code, with a search for lower electronic states, 2 runs (120 to 138 atoms): 124 to 125 s each on 16 vCPUs (AMD EPYC).", "RPBE single point on a slab in our DFT code, with a search for lower electronic states, 2 runs (120 to 138 atoms): 79 to 221 s each on 16 vCPUs (AMD EPYC, Intel Xeon).", "searches for saddles and their ends with a learned potential, and not DFT (138 atoms): 16 s on one shared H100.", "rev-vdW-DF2 force constants of an adsorbate by finite differences in our DFT code, 3 runs (138 atoms): 1,154 to 2,290 s each on 16 vCPUs (AMD EPYC, Intel Xeon)."]}